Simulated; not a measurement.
{"formula": "Zr3N4", "space_group": "Pnma", "property": "lattice thermal conductivity", "of": {"temperature_K": 600}, "method": {"name": "the phonons' Boltzmann equation with three-phonon, four-phonon and isotope scattering, and wave-like tunnelling between branches, on forces from r²SCAN", "program": "The DFT code, phono3py 4.13 and FourPhonon 1.3, with our own scripts for the force constants", "known_error": "In our test of r²SCAN near 300 K on 7 crystals with such strongly damped phonons, it was typically a factor of 1.4 from the measured value, and mostly too low."}, "notes": ["The conductivity is a mean over directions, for the perfect lattice as it is at 0 K, whether or not that survives to this temperature.", "The force constants were fitted to the forces in 50 randomly displaced supercells, with Born charges found by perturbation theory with r²SCAN.", "The strongest bonds set the cubic forces' share, which says little of a loosely held atom.", "The carriers' medians are weighted by the heat that each mode carries, and that of the free path needn't be the product of the other two. These medians follow whichever modes still carry the heat, so more scattering can raise them.", "The carriers' speed along a direction is only its part that way, and the figures that name no direction are of the mean.", "Branches are counted from the lowest at each wavevector.", "The phonons' mesh has 195 wavevectors, and a listed mode's share of the heat is that of all its equivalent wavevectors together. The modes nearest Γ also stand for the longer waves that the mesh misses, so their shares, and those of the lowest frequencies, depend on the mesh.", "Tunnelling between branches is in the conductivity, and is left out of the shares of the heat and of the medians. Tunnelling isn't calculated again for any figure in grains, with one isotope or without four-phonon scattering.", "The grains' walls are taken to scatter every phonon.", "Wavevectors q are in the reciprocal axes of the conventional cell.", "The remaining notes are on the crystal's structure and ground state.", "The gap in r²SCAN is typically 20 to 30% too narrow, by our tests."], "caution": "Some of these results are doubtful; see the notes after them.", "structure": {"cell": {"a": 9.797, "b": 3.282, "c": 10.817}, "sites": [["Zr", "4c", 0.0691, 0.25, 0.1249], ["Zr", "4c", 0.1069, 0.25, 0.5935], ["Zr", "4c", 0.2308, 0.25, 0.8529], ["N", "4c", 0.006, 0.25, 0.7745], ["N", "4c", 0.2624, 0.25, 0.2151], ["N", "4c", 0.3567, 0.25, 0.4819], ["N", "4c", 0.397, 0.25, 0.9723]], "relaxed_in": "r²SCAN", "starting_structure": "a calculated one from the Materials Project"}, "values": {"conductivity_W_per_m_K": 2.9, "conductivity_by_axis_W_per_m_K": {"a": 2.0, "b": 4.3, "c": 2.4}, "isotopically_pure_conductivity_W_per_m_K": 2.9, "conductivity_in_100_nm_grains_W_per_m_K": 2.6, "lattice_thermal_diffusivity_mm2_per_s": 0.94, "isochoric_heat_capacity_MJ_per_m3_K": 3.08, "heat_carriers": {"median_free_path_nm": 4.3, "median_speed_km_per_s": 2.9, "median_lifetime_ps": 1.6, "percent_of_heat_capacity_that_carries_half_the_heat": 1.9}, "heat_carriers_along_the_best_direction": {"median_speed_km_per_s": 2.3, "median_lifetime_ps": 1.3, "percent_of_heat_capacity_that_carries_half_the_heat": 2.8}, "heat_carriers_along_the_worst_direction": {"median_speed_km_per_s": 2.3, "median_lifetime_ps": 3.5, "percent_of_heat_capacity_that_carries_half_the_heat": 0.21}, "frequency_below_which_heat_is_carried_cm-1": {"50%": 107, "90%": 296}, "percent_of_heat_by_frequency_cm-1": {"0 to 50": 19, "50 to 100": 28, "100 to 150": 18, "150 to 200": 15, "200 to 250": 6, "250 to 300": 4, "300 to 350": 2, "350 to 400": 1, "400 to 450": 1, "450 to 500": 1, "over 500": 4}, "percent_of_heat_by_branch": {"1": 13, "2": 14, "3": 11, "4": 3, "5": 2, "6": 4, "7 to 84": 54}, "modes_that_carry_the_most_heat": [{"branch": 3, "at": "q = (0, 1/13, 0)", "equivalent_wavevectors": 2, "frequency_cm-1": 62, "speed_km_per_s": 7.7, "lifetime_ps": 7.6, "percent_of_heat": 4.7}, {"branch": 7, "at": "q = (0, 0, 1/3)", "equivalent_wavevectors": 2, "frequency_cm-1": 89, "speed_km_per_s": 7.6, "lifetime_ps": 4.5, "percent_of_heat": 3.9}, {"branch": 2, "at": "q = (0, 1/13, 1/3)", "equivalent_wavevectors": 4, "frequency_cm-1": 58, "speed_km_per_s": 4.2, "lifetime_ps": 7.0, "percent_of_heat": 2.7}, {"branch": 3, "at": "q = (1/5, 0, 0)", "equivalent_wavevectors": 2, "frequency_cm-1": 41, "speed_km_per_s": 5.8, "lifetime_ps": 9.0, "percent_of_heat": 2.5}, {"branch": 1, "at": "q = (1/5, 0, 0)", "equivalent_wavevectors": 2, "frequency_cm-1": 27, "speed_km_per_s": 3.9, "lifetime_ps": 19, "percent_of_heat": 2.5}, {"branch": 2, "at": "q = (0, 1/13, 0)", "equivalent_wavevectors": 2, "frequency_cm-1": 34, "speed_km_per_s": 4.3, "lifetime_ps": 11, "percent_of_heat": 2.1}, {"branch": 2, "at": "q = (1/5, 1/13, 0)", "equivalent_wavevectors": 4, "frequency_cm-1": 38, "speed_km_per_s": 3.5, "lifetime_ps": 8.6, "percent_of_heat": 1.8}, {"branch": 2, "at": "q = (0, 0, 1/3)", "equivalent_wavevectors": 2, "frequency_cm-1": 40, "speed_km_per_s": 3.5, "lifetime_ps": 9.0, "percent_of_heat": 1.6}], "heat_capacity_weighted_anharmonic_linewidth_percent_of_frequency": 5.0, "cubic_forces_at_classical_thermal_displacements_percent_of_harmonic": 18, "four_phonon_percent_of_heat_carrying_phonons_scattering": 13, "tunnelling_percent_of_conductivity": 31}, "ground_state": {"method": "r²SCAN", "program": "dft", "energy_above_hull_meV_per_atom": 0, "magnetic_order": "none"}, "notes_on_the_results": {"notes": ["The conductivity would be 12% higher without four-phonon scattering, and 1% lower in the relaxation-time approximation.", "Our own correction for the longest sound waves, which phono3py's mesh samples poorly, gives 9% of the conductivity.", "At 600 K its phonons are strongly damped. Heat then also shifts their frequencies, which is left out, and can change the value by a third or more.", "A separate calculation of its harmonic spectrum, by frozen waves, found no imaginary mode at its own wavevectors."]}, "run_times": {"this_property": ["Drawing of randomly displaced supercells: 2 s on 4 vCPUs (AMD EPYC).", "r²SCAN single point, 54 runs: from 14 s (84 atoms, 2×2×2 k-mesh) to 95 s (140 atoms, 2×2×2 k-mesh) on 16 vCPUs, summing to 33 min.", "r²SCAN DFPT permittivity and Born charges with their ground state (28 atoms, 84 k-points, further k-points of its own for the field's response): 59 s on 16 vCPUs (AMD EPYC).", "phono3py and FourPhonon, phonon Boltzmann transport with three-phonon scattering and randomly sampled four-phonon processes, after a fit of force constants to given forces (28 atoms, 195 three-phonon q-points): 7.7 min on 16 vCPUs (AMD EPYC).", "Together these used 11 vCPU-hours."]}}